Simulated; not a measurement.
{"material": "amorphous Y₂O₃", "defect": "N in place of O", "method": "These results are calculated by density functional theory, in the hybrid HSE06 unless a key names another functional. The film is modelled by 6 periodic cells, with no surface, which were chosen from 12 for a low energy and a wide gap. First the learned potential PET-MAD-S 1.6 quenched them from the melt at about 600 K/ps, with springs to keep hot anions from pairing. r²SCAN then aged each by keeping whichever of over 100 local disturbances lowered it, and r²SCAN+rVV10 relaxed it to zero stress. Plain r²SCAN then relaxed its atoms once more. Each site is a random O atom of a cell. The film only relaxes about the defect, and isn't melted or annealed with it, so an impurity that was there during growth may be bonded otherwise. Our plane-wave PAW DFT code relaxed each charge at fixed volume and spin, first in r²SCAN (500 eV) from distorted starts and from the neighbouring charges' structures, and then in HSE06 (450 eV) from the best of those, at the k-point (¼, ¼, ¼), with Γ too for the band edges. Spin–orbit coupling and zero-point motion are left out. Charged cells have Kumagai and Oba's correction, and vertical levels that of Gake et al., both in our own code, with the film's dielectric constants from perturbation theory in r²SCAN, at Γ in one to three of its cells.", "known_error": "In our tests, mostly on vacancies, H and main-group guests in oxides and nitrides, a site's thermodynamic level in HSE06 moved by 0.05 eV in VASP at the same structures (root mean square), by 0.2 in a cell four times as large, and by 0.2 with 60% more starts, which moved a mean of six sites by 0.1. Most hardly moved, and a few by 1 eV or more. Those starts moved HSE06's vertical levels by 0.4 eV, and formation energies in both HSE06 and r²SCAN by 0.2, apart from two sites in Si₃N₄. Where we compared them, HSE06's gaps of such cells lay from about 1.5 eV under measured ones (SiO₂ and AlN) to about 1 over (Nb₂O₅), so whether a level near an edge is in a real film's gap isn't settled.", "check_against_measurements": "In HSE06, eleven vertical levels in amorphous oxides were 0.9 eV from measured absorption, photoemission and detrapping energies (root mean square), which misses our bar of 0.6, though an absorption also has the attraction that these leave out. The error in a change was 1.2 eV, against 2.1 for predicting none. HSE06's thermodynamic levels in two silicate glasses failed against redox potentials in melts: under 80% of pairs were in order, and changes were worse than predicting none. A melt compensates each charge and these cells don't, and the errors follow the defect's charge, by about 1 eV for each unit.", "definitions": "A level is the Fermi level at which two relaxed charges are equal in energy, whatever barrier lies between them. A vertical level keeps the atoms of its first charge, and has no attraction between electron and hole. Each method's edges are its own highest filled and lowest empty levels of the same cell with nothing added. They can be tail states, and they and the film's own traps can lie on the miscoordinated atoms that a fast quench leaves. U is the level at which a charge gains an electron less that at which it loses one. It is given only at sites where every carrier is on or beside the defect, so its mean needn't be the difference of the mean levels. A carrier counts as spread if under about half of it lies in a sphere of 15 atoms' volume. So small a cell can't hold a shallow, hydrogen-like state. A state with no unpaired electron is spin-restricted. Each method has its own state of each charge, which is the lowest that it found, except that one with a spread carrier has to be 0.7 eV lower to count, and one with a carrier trapped elsewhere 0.5 eV. Charges that weren't tried can be lower, as the film itself can trap further carriers. A bond is any contact within 0.45 Å of the covalent radii's sum that no third atom bridges at over 80°. Formation energies have the Fermi level at the method's own valence edge, and exchange atoms with N₂ molecules and O₂ molecules. They leave out what the glass itself gained, where undoing the defect shows a gain. An atom's spin or share is that in its Voronoi cell.", "charges_tried": ["+1", "0", "−1"], "site": "5 of 6", "place_angstrom": [5.89, 11.7, 3.49], "bonds_of_the_O_that_was_there_in_r2scan": "Y at 2.15, Y at 2.28, Y at 2.28, Y at 2.34 Å", "the_host_cells_atoms_by_number_of_bonds_in_r2scan": {"O": {"3": 5, "4": 52, "5": 5, "6": 1}, "Y": {"5": 7, "6": 26, "7": 9}}, "structure_before_relaxing_made_from_the_r2scan_host": {"lattice_angstrom": [[11.606, -0.071, -0.115], [-0.07, 11.748, 0.019], [-0.113, 0.019, 11.492]], "positions_angstrom": {"O1": [10.02, 11.46, 0.29], "O2": [5.83, 6.68, 4.53], "O3": [5.12, 6.99, 0.14], "O4": [5.86, 2.16, 5.34], "O5": [7.75, 8.79, 0.05], "O6": [5.95, 8.96, 6.65], "O7": [10.16, 11.5, 8.87], "O8": [7.33, 9.49, 8.81], "O9": [3.07, 3.75, 8.38], "O10": [5.1, 6.6, 9.06], "O11": [9.35, 2.87, 2.49], "O12": [8.07, 8.99, 4.51], "O13": [7.64, 5.45, 11.16], "O14": [9.3, 3.18, 8.11], "O15": [1.24, 4.76, 2.59], "O16": [7.51, 0.63, 9.1], "O17": [7.93, 6.79, 2.24], "O18": [1.16, 11.25, 11.47], "O19": [6.03, 9.17, 2.44], "O20": [0.23, 3.73, 6.17], "O21": [3.71, 4.1, 11.32], "O22": [0.75, 6.33, 7.71], "O23": [4.55, 1.02, 8.85], "O24": [3.56, 6.6, 2.32], "O25": [1.36, 7.39, 4.32], "O26": [1.28, 2.33, 0.4], "O27": [5.48, 4.69, 6.63], "O28": [10.47, 6.17, 4.54], "O29": [8.05, 6.95, 6.63], "O30": [3.5, 7.1, 6.79], "O31": [1.9, 6.81, 10.3], "O32": [2.93, 2.12, 5.91], "O33": [4.46, 9.83, 8.83], "O34": [0.55, 2.98, 9.22], "O35": [1.55, 0.53, 8.9], "O36": [5.76, 4.65, 2.21], "O37": [11.71, 2.28, 3.41], "O38": [7.71, 11.38, 6.36], "O39": [3.32, 11.13, 2.91], "O40": [9.93, 2.49, 11.21], "O41": [8.01, 4.54, 4.17], "O42": [1.34, 8.44, 1.75], "O43": [7.36, 2.76, 0.34], "O44": [10.38, 8.77, 10.64], "O45": [3.64, 4.59, 4.29], "O46": [10.52, 8.72, 7.36], "O47": [6.99, 11.58, 0.38], "O48": [9.33, 1.84, 5.33], "O49": [1.23, 9.65, 5.9], "O50": [4.47, 11.13, 6.07], "O51": [4.02, 9.57, 11.51], "O52": [10.23, 5.37, 1.35], "O53": [3.1, 2.28, 2.96], "O54": [11.45, 0.51, 6.31], "O55": [3.75, 8.88, 4.64], "O56": [10.14, 8.36, 1.98], "O57": [1.7, 9.36, 8.74], "O58": [6.21, 3.4, 9.33], "O59": [-1.37, 5.92, 9.82], "O60": [0.49, 11.15, 2.89], "O61": [3.98, 0.79, 0.1], "O62": [8.89, 11.62, 3.09], "Y63": [11.05, 4.48, 8.16], "Y64": [1.29, 2.04, 7.31], "Y65": [5.9, 6.76, 6.98], "Y66": [10.87, 0.44, 4.15], "Y67": [3.0, 7.7, 0.5], "Y68": [3.5, 4.34, 1.99], "Y69": [5.75, 9.66, 4.62], "Y70": [9.14, 1.1, 7.5], "Y71": [5.92, 11.11, 7.82], "Y72": [2.93, 10.94, 10.0], "Y73": [8.73, 1.19, 1.16], "Y74": [2.66, 2.59, 10.25], "Y75": [5.09, 10.95, 1.5], "Y76": [8.31, 9.07, 6.86], "Y77": [11.31, 3.44, 1.38], "Y78": [1.81, 3.44, 4.46], "Y79": [5.71, 8.55, 10.22], "Y80": [5.97, 1.46, 10.52], "Y81": [1.9, 9.57, 3.72], "Y82": [8.55, 10.51, 10.28], "Y83": [10.03, 3.69, 4.56], "Y84": [9.22, 7.06, 0.11], "Y85": [4.16, 0.9, 4.5], "Y86": [3.44, 6.72, 4.57], "Y87": [11.41, 0.99, 10.36], "Y88": [11.44, 9.84, 0.88], "Y89": [5.53, 5.09, 10.64], "Y90": [0.03, 6.72, 2.7], "Y91": [8.31, 6.74, 4.47], "Y92": [8.25, 9.46, 2.32], "Y93": [2.88, 5.96, 8.52], "Y94": [5.84, 4.29, 4.56], "Y95": [0.21, 10.6, 7.73], "Y96": [4.86, 2.85, 7.46], "Y97": [8.44, 3.7, 10.05], "Y98": [0.1, 7.53, 6.05], "Y99": [5.78, 7.0, 2.2], "Y100": [7.98, 4.49, 1.81], "Y101": [2.11, 0.73, 1.7], "Y102": [7.55, 0.89, 4.58], "Y103": [3.33, 9.3, 6.91], "Y104": [0.04, 7.68, 9.42], "N105": [5.89, 11.7, 3.49]}}, "gap_in_hse06_ev": 5.01, "gap_in_r2scan_ev": 3.98, "levels": [{"charges": "+1/0", "above_valence_edge_in_hse06_ev": 2.01, "below_conduction_edge_in_hse06_ev": 3.0, "above_valence_edge_in_r2scan_ev": 1.03}, {"charges": "0/−1", "above_valence_edge_in_hse06_ev": 2.16, "below_conduction_edge_in_hse06_ev": 2.85, "above_valence_edge_in_r2scan_ev": 1.44}], "vertical_levels": [{"from_charge": "0", "to_charge": "+1", "above_valence_edge_in_hse06_ev": 0.16, "below_conduction_edge_in_hse06_ev": 4.85}, {"from_charge": "0", "to_charge": "−1", "above_valence_edge_in_hse06_ev": 3.31, "below_conduction_edge_in_hse06_ev": 1.7}, {"from_charge": "−1", "to_charge": "0", "above_valence_edge_in_hse06_ev": 1.08, "below_conduction_edge_in_hse06_ev": 3.93}], "u_by_charge_in_hse06_ev": {"0": 0.14}, "states_in_hse06": [{"charge": "+1", "unpaired_electrons": 0, "carriers": "on or beside the defect", "lowest_of_the_charges_tried_at_fermi_levels": "below 2.01 eV", "formation_energy_in_hse06_ev": 3.74, "formation_energy_in_r2scan_ev": 4.65, "correction_included_in_hse06_ev": 0.08, "bonds_of_the_added_N": "O at 1.51, Y at 2.28, Y at 2.30, Y at 2.31, Y at 2.44 Å", "new_bonds_between_anions": ["O19–N105 at 1.51 Å"], "other_minima": [{"uncorrected_energy_over_this_in_hse06_ev": 0.78, "unpaired_electrons": 2}], "unpaired_electrons_tried_in_either_method": [0, 2], "starts": {"HSE06": 3, "r²SCAN": 14}, "largest_force_ev_per_angstrom": 0.008, "relaxed_positions_of_atoms_that_moved_over_0.15_angstrom": {"O2": [5.79, 6.85, 4.51], "O4": [5.96, 1.95, 4.61], "O5": [7.66, 8.94, 0.19], "O6": [5.93, 8.8, 6.87], "O11": [9.49, 2.98, 2.47], "O19": [5.97, 9.48, 2.58], "O20": [0.21, 3.57, 6.03], "O23": [4.74, 1.1, 8.67], "O27": [5.7, 4.53, 6.42], "O36": [5.77, 4.8, 2.09], "O37": [11.96, 2.05, 3.15], "O43": [7.44, 2.9, 0.3], "O47": [7.0, 11.76, 0.32], "O48": [9.22, 1.72, 5.22], "O50": [4.63, 11.07, 6.01], "O59": [-1.39, 5.7, 9.68], "O61": [4.06, 0.86, -0.13], "O62": [9.03, 11.67, 3.01], "Y63": [11.11, 4.37, 8.01], "Y65": [5.89, 6.59, 7.01], "Y69": [5.75, 9.34, 4.84], "Y75": [4.98, 11.12, 1.29], "Y76": [8.31, 8.97, 6.99], "Y80": [6.07, 1.57, 10.42], "Y84": [9.12, 7.24, 0.26], "Y92": [8.24, 9.6, 2.44], "Y94": [5.84, 4.13, 4.36], "Y96": [4.86, 2.96, 7.56], "Y97": [8.59, 3.91, 9.99], "Y101": [1.89, 0.83, 1.85], "Y102": [7.57, 0.49, 4.5], "Y104": [-0.07, 7.53, 9.44], "N105": [6.27, 10.82, 3.19]}}, {"charge": "0", "unpaired_electrons": 1, "carriers": "on or beside the defect", "lowest_of_the_charges_tried_at_fermi_levels": "above 2.01 eV and below 2.16 eV", "formation_energy_in_hse06_ev": 5.75, "formation_energy_in_r2scan_ev": 5.68, "bonds_of_the_added_N": "Y at 2.18, Y at 2.31, Y at 2.33, Y at 2.40 Å", "atoms_with_most_spin": [{"atom": "N105", "spin": 0.79}, {"atom": "O39", "spin": 0.11, "from_the_added_atom_angstrom": 2.6, "bonds": "Y at 2.23, Y at 2.30, Y at 2.32, Y at 2.39 Å"}], "unpaired_electrons_tried_in_either_method": [1], "starts": {"HSE06": 1, "r²SCAN": 14}, "largest_force_ev_per_angstrom": 0.015, "relaxed_positions_of_atoms_that_moved_over_0.15_angstrom": {"O9": [3.54, 4.15, 8.78], "O10": [5.12, 6.75, 9.0], "O14": [9.45, 3.09, 8.2], "O21": [4.04, 3.78, 11.49], "O23": [4.39, 1.29, 8.98], "O34": [0.81, 2.99, 9.11], "O35": [1.48, 0.41, 8.85], "O58": [6.42, 3.4, 9.29], "Y64": [1.22, 1.88, 7.24], "Y89": [5.47, 5.06, 10.45], "Y93": [2.89, 6.17, 8.55], "Y96": [4.96, 2.97, 7.55], "Y97": [8.55, 3.79, 10.08]}}, {"charge": "−1", "unpaired_electrons": 0, "lowest_of_the_charges_tried_at_fermi_levels": "above 2.16 eV", "formation_energy_in_hse06_ev": 7.91, "formation_energy_in_r2scan_ev": 7.12, "correction_included_in_hse06_ev": 0.1, "bonds_of_the_added_N": "Y at 2.13, Y at 2.23, Y at 2.26, Y at 2.29 Å", "unpaired_electrons_tried_in_either_method": [0], "starts": {"HSE06": 2, "r²SCAN": 9}, "largest_force_ev_per_angstrom": 0.022, "relaxed_positions_of_atoms_that_moved_over_0.15_angstrom": {"O9": [3.52, 4.14, 8.76], "O10": [5.11, 6.76, 9.0], "O14": [9.44, 3.08, 8.19], "O21": [4.04, 3.8, 11.48], "O23": [4.38, 1.29, 8.99], "O34": [0.8, 2.95, 9.1], "O35": [1.48, 0.38, 8.85], "O58": [6.41, 3.4, 9.28], "O59": [-1.38, 5.75, 9.76], "Y63": [11.17, 4.37, 8.12], "Y64": [1.26, 1.85, 7.23], "Y89": [5.47, 5.06, 10.43], "Y93": [2.89, 6.17, 8.55], "Y97": [8.56, 3.8, 10.07], "Y104": [-0.05, 7.56, 9.45]}}]}